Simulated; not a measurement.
{"formula": "KCa2NpBr8", "space_group": "P2/m", "property": "relaxed structure and formation energy", "method": {"name": "r²SCAN+rVV10", "program": "dft", "known_error": "On compounds of Pa to Cm in our tests, with or without rVV10, it missed over 50 measured formation enthalpies by 0.07 to 0.08 eV per atom and 147 volumes by 2.2% on average."}, "notes": ["A learned potential took the relaxation's first steps, and DFT finished it. No distortion of lower symmetry was looked for, except any that an order of spins or orbitals brings, so the crystal may be unstable against one.", "The hull is built from a list of measured and predicted phases of these elements, in the same method. Most of those were relaxed by a learned potential and then loosely by DFT, which in a few left the potential's cell as it was.", "In our tests the cohesive energies of Th to Cm missed by up to 1 eV per atom.", "A label such as Br1 counts that element's sites, in the structure's order.", "The formation energy is relative to bcc K, fcc Ca, α-Np and solid Br₂.", "Our list of phases has no other structure of this formula, so none was compared.", "A partly filled 5f shell has several states in r²SCAN, and a calculation can end in one that is up to 0.1 eV per atom above the lowest, with another gap and another ranking of the magnetic orders.", "The moments on neptunium are the spins alone, without the orbital moment, which opposes the spin and is usually as large or larger. The real moments on neptunium, and their order, may be quite different, or they may vanish.", "Neptunium has no stable isotope, so this crystal is radioactive.", "Its gap is called direct or indirect in the zone of the magnetic cell, which is twice as large as the crystal's primitive cell and folds its bands. r²SCAN puts the filled 5f levels of neptunium too high and the empty ones too low, so the real gap may be much wider than r²SCAN's, as it was by 1.5 to 2 eV in our tests of three dioxides.", "r²SCAN+rVV10 can choose the wrong magnetic order, or give one to a crystal that really has none."], "caution": "Some of these results are doubtful; see the notes after them.", "structure": {"cell": {"a": 6.709, "b": 8.861, "c": 6.966, "beta": 90.25}, "sites": [["K", "1a", 0, 0, 0], ["Ca", "2l", 0.5, 0.2438, 0.5], ["Np", "1b", 0, 0.5, 0], ["Br", "2m", 0.2625, 0, 0.6321], ["Br", "2n", 0.2571, 0.5, 0.656], ["Br", "4o", 0.2598, 0.2733, 0.1567]], "relaxed_in": "r²SCAN+rVV10", "before_relaxation": {"source": "a calculated one from the Alexandria database", "space_group": "P2/m", "cell": {"a": 6.874, "b": 9.049, "c": 7.068, "beta": 90.25}, "sites": [["K", "1a", 0, 0, 0], ["Ca", "2l", 0.5, 0.2443, 0.5], ["Np", "1b", 0, 0.5, 0], ["Br", "2m", 0.2759, 0, 0.6387], ["Br", "2n", 0.2678, 0.5, 0.67], ["Br", "4o", 0.246, 0.2776, 0.1673]]}}, "values": {"formation_energy_eV_per_atom": -2.079, "energy_above_hull_meV_per_atom": 65, "cohesive_energy_eV_per_atom": 3.92, "band_gap_eV": 1.92, "gap_is_direct": false, "least_direct_gap_eV": 1.93, "density_g_per_cm3": 3.99, "volume_Å3_per_atom": 34.51, "magnetic_order": "antiferromagnetic", "kind_of_order_is_decided_in_this_method": false, "net_moment_μB_per_formula_unit": 0.0, "dimensions_of_bonding": 3, "is_polar": false, "nearest_neighbours_Å": {"Ca–Br": 2.84, "Np–Br": 2.87, "K–Br": 3.12}, "neighbours": {"K": "6 Br (2 at 3.12 and 4 at 3.17 Å) [KBr₆ octahedron, angles 81 to 99°]", "Ca": "6 Br (2 at 2.84, 2 at 2.89 and 2 at 3.00 Å) [CaBr₆ octahedron, angles 81 to 99°]", "Np": "6 Br (4 at 2.87 and 2 at 2.96 Å) [NpBr₆ octahedron]", "Br1": "2 Ca at 2.84 Å and 1 K at 3.12 Å", "Br2": "1 Np at 2.96 Å and 2 Ca at 3.00 Å", "Br3": "1 Np at 2.87 Å, 1 Ca at 2.89 Å and 1 K at 3.17 Å"}, "lowest_mixture_of_other_formulas": [{"formula": "KCaBr3", "space_group": "Cmcm", "share_of_atoms": 0.417, "formation_energy_eV_per_atom": -2.205, "structure_is_from": "the Materials Project"}, {"formula": "NpBr3", "space_group": "P6_3/m", "share_of_atoms": 0.333, "formation_energy_eV_per_atom": -1.952, "structure_is_from": "the Materials Project"}, {"formula": "CaBr2", "space_group": "R-3m", "share_of_atoms": 0.25, "formation_energy_eV_per_atom": -2.298, "structure_is_from": "Alexandria"}], "energy_above_that_mixture_meV_per_atom": 65}, "notes_on_the_results": {"notes": ["Through its 6 Br, Ca shares edges with 2 Ca, and corners with 4 Np. Through its 6 Br, Np shares corners with 8 Ca. That count leaves out K.", "The CaBr₂ in the mixture lies 7 meV per atom below a measured form, which is in space group Pnnm (COD 4031227).", "The magnetic order is undecided, since the states that were compared may fill their orbitals differently.", "Its bands and formation energy have no values with spin–orbit coupling, since the further runs for that didn't find the crystal's gap again, even without the coupling. In r²SCAN+rVV10 their gaps are 1.76 eV with it and 1.96 eV without it, on their own k-mesh."]}, "run_times": {"relaxation_and_ground_state": ["The learned potential PET-OMat, first guess at the structure, which DFT may not use (12 atoms): 14 s on 4 vCPUs (Intel Xeon).", "r²SCAN+rVV10 single point, 4 runs (12 atoms, 24 k-points, spin-polarised): from 35 s (light settings) to 89 s on 4 vCPUs (Intel Xeon), summing to 3.3 min.", "r²SCAN+rVV10 single point, 11 runs (spin-polarised): from 20 s (24 atoms, 12 k-points, light settings) to 5.0 min (24 atoms, 54 k-points) on 16 vCPUs, summing to 11 min.", "r²SCAN+rVV10 relaxation, 3 runs (spin-polarised): from 51 s (24 atoms, 12 k-points, 2 steps) to 5.7 min (24 atoms, 12 k-points, 6 steps) on 16 vCPUs (Intel Xeon), summing to 11 min.", "r²SCAN+rVV10 single point with band energies, 4 runs (24 atoms, spin-polarised): from 63 s (8 k-points, bands at 12 k-points) to 8.4 min (54 k-points, bands at 56 k-points) on 16 vCPUs (Intel Xeon), summing to 19 min.", "r²SCAN+rVV10+SOC single point with band energies, 2 runs (24 atoms, 8 k-points): 22 min (bands at 12 k-points) and 82 min (with a search for the band edges over many further k-points) on 16 vCPUs (Intel Xeon).", "Together these used 39 vCPU-hours."]}}